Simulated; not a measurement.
{"formula": "Cs2Ni2RhS4", "space_group": "Fmmm", "property": "magnetic ground state among collinear orders", "method": {"name": "r²SCAN+rVV10", "program": "dft", "known_error": "On metals with no moment on V to Ni or in an f shell in our tests, it told rightly whether a magnet has a net moment or is an antiferromagnet in 4 of 7, gave moments to 7 of 18 that have no magnetic order, and made weak magnets' moments several times too large. Its competing phases and elements may have used any of our builds. Put on one zero, their energies agreed within 0.13 meV per atom in nine of ten, but about one magnetic run in fifty ended in another state."}, "notes": ["The moments are spins alone, and a site's is that within a sphere whose radius is about 0.4 of its atom's shortest bond.", "r²SCAN+rVV10 can give a metal moments that are too large, or that the real one lacks, and can choose the wrong order."], "caution": "Some of these results are doubtful; see the notes after them.", "structure": {"cell": {"a": 5.903, "b": 10.196, "c": 14.353}, "sites": [["Cs", "8i", 0, 0, 0.3348], ["Ni", "8e", 0.25, 0.25, 0], ["Rh", "4a", 0, 0, 0], ["S", "16m", 0, 0.1774, 0.1022]], "relaxed_in": "r²SCAN+rVV10", "starting_structure": "a calculated one, made by putting other elements into a structure from the Materials Project or the Crystallography Open Database and relaxing it with the learned potential PET-OMat"}, "values": {"magnetic_order": "ferromagnetic", "kind_of_order_is_decided_in_this_method": false, "net_moment_μB_per_formula_unit": 1.0, "magnetisation_T": 0.054, "site_moments_μB": {"Ni": 0.11, "Rh": 0.57}, "spin_polarisation_at_fermi_level_percent": -100, "whole_band_gap_of_the_insulating_spin_eV": 1.1, "list_of_orders": [{"order": "spins opposed in none of the Rh–Rh pairs at 5.89 Å and all at 7.76 Å", "energy_meV_per_magnetic_atom": -0.1}, {"order": "spins opposed in none of the Rh–Rh pairs at 5.89 Å and half at 7.76 Å", "energy_meV_per_magnetic_atom": 0.0}, {"order": "parallel spins", "energy_meV_per_magnetic_atom": 0}, {"order": "spins opposed in 2/3 of the Rh–Rh pairs at 5.89 Å and half at 7.76 Å", "energy_meV_per_magnetic_atom": 8.1}]}, "ground_state": {"method": "r²SCAN+rVV10", "program": "dft", "energy_above_hull_meV_per_atom": 28}, "notes_on_the_results": {"notes": ["By their coarse meshes of k-points, the list's energies can be several meV off.", "The polarisation is averaged over about 0.1 eV, and is negative since it favours the minority spin.", "The magnetic order is undecided, since the lowest states are too close to rank with confidence. One of them has opposed spins and no net moment, and the values are for another.", "No state is clearly lower than this one, of those found from eight collinear starts. The list's distances and energies, per Rh, are from rougher runs with fewer k-points, on the structure relaxed from parallel spins. With the full k-points, and relaxed only where that promised a gain, the best other state lies 0.1 meV per Rh lower. That is so slight that parallel spins are shown by convention. The list leaves out further states, from +11.5 up.", "It is a half-metal, with its gap in the majority spin.", "The ground state leaves out spin–orbit coupling, which is strong on Rh, and can change or remove the moments, and with them the order and any gap."]}}